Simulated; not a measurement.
{"formula": "Np2SnF11", "space_group": "Ibam", "property": "Bader charges", "method": {"name": "r²SCAN+U (U = 1 eV on Np), with Bader's analysis of the density", "program": "our DFT code", "known_error": "In our tests on over 100 crystals, our DFT code's and VASP's mean charges of an element differed by 0.01 e in the median, and by about 0.3 e at most, in perchlorates, where our DFT code's match a calculation with all the electrons."}, "notes": ["A Bader charge is not an oxidation state: in a salt it's usually smaller, and in an alloy it also counts how the atoms share the space.", "Our own script averages the atoms' charges, and gives any maximum of the density on a bond between two like atoms of a non-metal or metalloid to those atoms.", "Electrons between the atoms, as in an electride, count as an atom's unless the density has a maximum there.", "The values leave out spin–orbit coupling.", "The remaining notes are on the crystal's structure and ground state.", "The ground state's moments on neptunium are the spins alone, without the orbital moments that spin–orbit coupling brings. The real moments on neptunium, and their order, may be quite different, or they may vanish.", "r²SCAN+U can choose the wrong magnetic order, or give one to a crystal that really has none."], "caution": "The crystal's structure or ground state is in some doubt; see the notes after the results.", "values": {"mean_charges_e": {"Np": 2.68, "Sn": 2.89, "F": -0.75}, "mean_basin_volumes_Å3": {"Np": 17.7, "Sn": 9.0, "F": 14.8}}, "structure": {"cell": {"a": 8.316, "b": 10.335, "c": 10.495}, "sites": [["Np", "8j", 0.1488, 0.3181, 0], ["Sn", "4a", 0, 0, 0.25], ["F", "4d", 0.5, 0, 0], ["F", "8j", 0.1264, 0.7095, 0], ["F", "16k", 0.0856, 0.1599, 0.1472], ["F", "16k", 0.1961, 0.0651, 0.3573]], "relaxed_in": "r²SCAN+U (U = 1 eV on Np)", "starting_structure": "a calculated one from the Alexandria database"}, "ground_state": {"method": "r²SCAN+U", "program": "our DFT code", "energy_above_hull_meV_per_atom": 119, "magnetic_order": "ferromagnetic", "kind_of_order_is_decided_in_this_method": false}, "notes_on_the_results": {"notes": ["The basins leave out 8% of the cell, where the density is under 0.001 electrons per bohr³.", "The remaining notes are on the crystal's structure and ground state.", "The magnetic order is undecided, since a further order might lie lower by a rougher run, and the search that included it couldn't be completed.", "The ground state's Fermi level lies less than 0.1 eV above a gap of about 0.7 eV, with 2 electrons between them for every 28 atoms, and about 0.2 eV below a gap of about 1.3 eV, with 2 holes between them for every 28 atoms.", "The crystal comes out as a metal with its U, which suits insulators: a U favours moments, and an order of charges or orbitals that would open a gap can be missed."]}, "run_times": {"this_property": ["Our DFT code, r²SCAN+U single point with Bader charges (28 atoms, 6×6×6 k-mesh, spin-polarised): 3.0 min on 16 vCPUs (AMD EPYC)."]}}